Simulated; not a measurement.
{"property": "hyperfine couplings of a paramagnetic defect, as ESR and ENDOR would see them", "host": "4H-SiC", "formula": "SiC", "defect": "O on a site of C next to O on a site of C", "symbol": "O_C–O_C", "charge": -1, "spin_S": "1/2", "lies_on": "the hexagonal site of C and the hexagonal site of C", "method": "Every coupling is calculated by DFT, and not measured, in the plane-wave PAW program VASP 6.6.1 (a patched build), with the tensors as in Szász, Hornos, Marsman and Gali (Phys. Rev. B 88, 075202). Each is under its method's name: the screened hybrid HSE06; DD-PBE0, an unscreened hybrid with a share of 1/ε∞ = 0.151 of exact exchange (with ε∞ from r²SCAN in our DFT code); the meta-GGA r²SCAN; or the GGA PBEsol. With less exact exchange a trapped carrier tends to spread further. The cell has 160 sites, on r²SCAN's lattice from our DFT code, with the Γ point alone, a cutoff of 400 eV and the PAW files C, O and Si_GW. The starting structure and the spin came from an earlier search over sites, shapes and spins, in r²SCAN and HSE06 in our DFT code. HSE06 relaxed it at that spin, aiming at forces under 0.05 eV/Å. Each method was then made self-consistent at that one structure and spin, from HSE06's orbitals. To show the one k-point's error, which is probably smaller in the hybrids, PBEsol was also run on a 2×2×2 Monkhorst–Pack mesh. The contact term includes VASP's perturbative term for the core's polarisation at C and O, which VASP finds with a GGA's potential in every method. It leaves out the frozen core's polarisation at Si. The calculation is scalar-relativistic, with no spin–orbit coupling, and so has no g shift and no orbital term. It has no vibrations either. Nuclear spins, moments and abundances are from EasySpin's table, after Stone (IAEA INDC(NDS)-0658 and 0650).", "lab_check": "For nuclei other than transition-metal guests' own, the method passed its check against 73 measured couplings of 45 centres: HSE06's median error in a coupling's size was 7%, with 65 within 30%. DD-PBE0's was 7%, r²SCAN's 10% and PBEsol's 19%. HSE06's median error in 16 measured quadrupole couplings' sizes was 8%, and 58 of 71 centres had the point group of their source's model. Signs weren't checked, and many of the measured values were read from abstracts or from others' tables. Another 8 measured centres have no finished calculation.", "known_error": "In tests in HSE06 on a few centres, the largest coupling of the atom with the most spin changed by up to 7% in a cell twice as large (5 centres, in SiC, AlN, Si₃N₄ and HfO₂), by up to 3% with a higher cutoff and finer grids (9 centres), and by under 1% when relaxed further (10). In the first two of those tests, weaker couplings changed by up to 11% and 6%. All of those were at the Γ point. For five more centres in smaller cells of InGaZnO₄, In₂O₃ and ZnO, three of them at a mean-value point, the higher cutoff and finer grids changed none by over 4%. In narrower gaps the spin reaches further, and the errors are larger: for Se⁺ in Si, in PBEsol, 512 sites on a mesh changed the nearest Si's coupling by about 20%, and a weaker one by over a factor of two. Each PAW file was tested on a few small radicals or free ions, against all-electron X2C in PySCF in the same functional, with the coupling's operator by our own code. Each isotope below has VASP's error in a for the worst test with s-like spin, and for the worst with pure p or d spin, whose a comes from polarisation alone, where there was such a test. Those errors are percentages of the all-electron HSE06 value, and a positive one lies on the side away from zero. With p or d spin, much of r²SCAN's and PBEsol's difference from HSE06 in a is this error in the core's treatment, so b and the atoms' spins compare the functionals more fairly. The field gradients weren't tested in that way. Quadrupole couplings of B, Zn, Ga, Ge and In may be somewhat off. Searching 61 defects again, with three times the random moves, found a lower state at 7 of their 183 stable charges (4%).", "definitions": "Couplings are for H = S·A·I, with the state's whole spin S, and include the sign of the isotope's magnetic moment. The isotropic part a is the contact term. The axial part b is half of the dipolar principal value of largest size, so an axial tensor has a + 2b along its axis and a − b across it. At g = 2, 28.0 MHz splits a line by 1 mT. Vzz is the electric field gradient's principal value of largest size, and η is |Vxx − Vyy|/|Vzz|. In the methods other than HSE06, b and Vzz are from the principal values whose axes lie nearest to HSE06's. An atom's spin is the net spin, in electrons, of all the space that is nearer to it than to any other atom, so a vacancy's is shared among its neighbours. The parts by angular momentum are those within its PAW sphere, which misses much of a diffuse orbital and can take in some of a neighbour's. Places are in Å from the defect's middle. They and the axes are in the Cartesian frame of the primitive cell below. A small v is a vacancy.", "structure_in_HSE06": {"in_words": "One O lies 0.55 Å from a 4-fold site of C, with 3 Si at 1.74 to 1.93 Å and 1 O at 2.26 Å. One O lies between the sites, with 3 Si at 1.67 to 1.92 Å. A 4-fold site of C is empty, 3.58 Å from the O and 1.60 Å from the O. Those two atoms are 2.26 Å apart. Of the host's other atoms, these have drawn together: Si–Si from 3.08 to 2.35 Å.", "atoms_as_element_x_y_z_spin": ["O 1.90 -0.10 -0.30 0.00", "O -0.22 0.30 0.37 0.03", "Si -0.68 -1.25 0.78 0.05", "Si -3.01 -1.06 0.59 0.13", "Si 3.06 -1.09 0.52 0.00", "Si 1.46 -0.20 -2.03 0.01", "Si -1.64 1.50 0.53 0.24", "Si -1.74 -0.21 -1.91 0.11", "Si 1.25 1.52 0.52 0.00", "C -0.16 2.58 -0.10 0.00"]}, "spin_on_all_atoms_by_element": {"HSE06": {"C": 0.28, "O": 0.03, "Si": 0.69}, "DD-PBE0": {"C": 0.28, "O": 0.03, "Si": 0.68}, "r²SCAN": {"C": 0.28, "O": 0.03, "Si": 0.69}, "PBEsol": {"C": 0.3, "O": 0.03, "Si": 0.67}, "PBEsol on the mesh": {"C": 0.29, "O": 0.03, "Si": 0.68}}, "isotopes": {"¹⁷O": {"I": "5/2", "γ/2π_MHz/T": -5.774, "Q_barn": -0.0256, "natural_abundance_percent": 0.038, "tests_on_radicals": {"with s-like spin": {"all_electron_a_in_HSE06_MHz": -275, "VASP's_error_percent": {"HSE06": 3, "r²SCAN": 15, "PBEsol": 6}}, "with pure p spin": {"all_electron_a_in_HSE06_MHz": -58.8, "VASP's_error_percent": {"HSE06": 5, "r²SCAN": 69, "PBEsol": 19}}, "VASP's_error_in_b_in_HSE06_percent": 2}}, "²⁹Si": {"I": "1/2", "γ/2π_MHz/T": -8.465, "natural_abundance_percent": 4.6832, "tests_on_radicals": {"with s-like spin": {"all_electron_a_in_HSE06_MHz": -416, "VASP's_error_percent": {"HSE06": 1, "r²SCAN": -5, "PBEsol": 2}}, "with pure p spin": {"all_electron_a_in_HSE06_MHz": -145, "VASP's_error_percent": {"HSE06": 3, "r²SCAN": -15, "PBEsol": 8}}, "VASP's_error_in_b_in_HSE06_percent": -1}}, "¹³C": {"I": "1/2", "γ/2π_MHz/T": 10.708, "natural_abundance_percent": 1.07, "tests_on_radicals": {"with s-like spin": {"all_electron_a_in_HSE06_MHz": 288, "VASP's_error_percent": {"HSE06": 1, "r²SCAN": 9, "PBEsol": 5}}, "with pure p spin": {"all_electron_a_in_HSE06_MHz": 83.2, "VASP's_error_percent": {"HSE06": 5, "r²SCAN": 40, "PBEsol": 19}}, "VASP's_error_in_b_in_HSE06_percent": 3}}}, "about_the_shells": "No symmetry was imposed on the runs. The approximate point group has those of the crystal's operations that keep the nearby atoms within 0.07 Å (0.2 Å in a flexible network, if its bonds match), and the main spins and their couplings within 15%, in HSE06 or on a mesh if one was run. Spins and tensors are averaged over it, since the supercell and its k-point often have less symmetry than the defect. Where they split like nuclei by more than that, the group found is too low. A shell is the nuclei of one element that lie about as far from the defect's middle and whose principal values match within about 5% of the largest, by symmetry or by chance. Its values are their mean, and its place, neighbours and axis are those of one of them. Only the defect's own atoms, those with the most spin and the most strongly coupled are given, and none that lies nearly as close to the defect's image in the next cell. The values are for one frozen structure, whose spin can be gathered on fewer atoms than ESR finds. A real centre that hops or tunnels between like distortions shows their average, and one on another of the host's sites may differ.", "approximate_point_group": "C1", "shells": [{"nucleus": "¹⁷O", "count": 1, "role": "the defect's own", "place_Å": "-0.22 0.30 0.37", "from_the_nearest_atom_with_the_most_spin_Å": 1.86, "neighbours": "3 Si at 1.67 to 1.92 Å", "spin_on_each_atom": {"HSE06": 0.029, "DD-PBE0": 0.028, "r²SCAN": 0.029, "PBEsol": 0.024, "PBEsol on the mesh": 0.025}, "spin_in_its_sphere_in_HSE06": {"s": 0.001, "p": 0.017}, "isotropic_a_MHz": {"r²SCAN": -10.9, "PBEsol": -7.59, "PBEsol on the mesh": -4.94}, "core's_part_of_a_in_HSE06_MHz": 3.09, "axial_b_MHz": {"HSE06": -4.15, "DD-PBE0": -3.9, "r²SCAN": -4.02, "PBEsol": -3.09, "PBEsol on the mesh": -3.19}, "principal_values_in_HSE06_MHz": [-17.1, -4.93, -4.36], "axis_of_b_in_HSE06": "0.79 -0.51 -0.34", "quadrupole_coupling_eQVzz/h_MHz": {"HSE06": 3.86, "DD-PBE0": 3.79, "r²SCAN": 3.82, "PBEsol": 3.57, "PBEsol on the mesh": 3.62}, "η_in_HSE06": 0.43}, {"nucleus": "¹⁷O", "count": 1, "role": "the defect's own", "place_Å": "1.90 -0.10 -0.30", "from_the_nearest_atom_with_the_most_spin_Å": 3.97, "neighbours": "3 Si at 1.74 to 1.93 Å", "spin_on_each_atom": {"HSE06": 0.005, "DD-PBE0": 0.005, "r²SCAN": 0.005, "PBEsol": 0.006, "PBEsol on the mesh": 0.008}, "spin_in_its_sphere_in_HSE06": {"s": 0.001, "p": 0.002}, "isotropic_a_MHz": {"HSE06": -14.0, "DD-PBE0": -15.5, "r²SCAN": -15.0, "PBEsol": -20.0, "PBEsol on the mesh": -26.4}, "core's_part_of_a_in_HSE06_MHz": 0.04, "axial_b_MHz": {"HSE06": -0.49, "DD-PBE0": -0.49, "r²SCAN": -0.49, "PBEsol": -0.44, "PBEsol on the mesh": -0.58}, "principal_values_in_HSE06_MHz": [-15.0, -13.6, -13.5], "axis_of_b_in_HSE06": "0.95 0.26 -0.14", "quadrupole_coupling_eQVzz/h_MHz": {"HSE06": 6.9, "DD-PBE0": 6.79, "r²SCAN": 6.8, "PBEsol": 6.45, "PBEsol on the mesh": 6.5}, "η_in_HSE06": 0.33}, {"nucleus": "²⁹Si", "count": 1, "role": "the one with the most spin in HSE06", "place_Å": "-1.64 1.50 0.53", "neighbours": "1 O at 1.86 Å and 3 C at 1.92 to 1.94 Å", "spin_on_each_atom": {"HSE06": 0.241, "DD-PBE0": 0.229, "r²SCAN": 0.238, "PBEsol": 0.195, "PBEsol on the mesh": 0.19}, "spin_in_its_sphere_in_HSE06": {"s": 0.029, "p": 0.068, "d": 0.015}, "isotropic_a_MHz": {"HSE06": -264, "DD-PBE0": -248, "r²SCAN": -270, "PBEsol": -207, "PBEsol on the mesh": -196}, "axial_b_MHz": {"HSE06": -24.5, "DD-PBE0": -23.3, "r²SCAN": -24.6, "PBEsol": -19.8, "PBEsol on the mesh": -19.2}, "principal_values_in_HSE06_MHz": [-313, -241, -238], "axis_of_b_in_HSE06": "0.37 0.91 0.18"}, {"nucleus": "²⁹Si", "count": 1, "place_Å": "-1.74 -0.21 -1.91", "from_the_nearest_atom_with_the_most_spin_Å": 2.98, "neighbours": "3 C at 1.90 to 1.95 Å", "spin_on_each_atom": {"HSE06": 0.106, "DD-PBE0": 0.104, "r²SCAN": 0.112, "PBEsol": 0.095, "PBEsol on the mesh": 0.105}, "spin_in_its_sphere_in_HSE06": {"s": 0.017, "p": 0.033, "d": 0.003}, "isotropic_a_MHz": {"HSE06": -156, "DD-PBE0": -146, "r²SCAN": -170, "PBEsol": -122, "PBEsol on the mesh": -139}, "axial_b_MHz": {"HSE06": -12.7, "DD-PBE0": -12.2, "r²SCAN": -13.9, "PBEsol": -10.4, "PBEsol on the mesh": -11.5}, "principal_values_in_HSE06_MHz": [-181, -145, -142], "axis_of_b_in_HSE06": "0.09 -0.35 0.93"}, {"nucleus": "¹³C", "count": 1, "place_Å": "-3.20 2.48 -0.07", "from_the_nearest_atom_with_the_most_spin_Å": 1.94, "neighbours": "4 Si at 1.87 to 1.94 Å", "spin_on_each_atom": {"HSE06": 0.056, "DD-PBE0": 0.055, "r²SCAN": 0.054, "PBEsol": 0.05, "PBEsol on the mesh": 0.044}, "spin_in_its_sphere_in_HSE06": {"s": 0.006, "p": 0.026}, "isotropic_a_MHz": {"HSE06": 36.8, "DD-PBE0": 33.8, "r²SCAN": 40.1, "PBEsol": 25.3, "PBEsol on the mesh": 32.4}, "core's_part_of_a_in_HSE06_MHz": -4.8, "axial_b_MHz": {"HSE06": 5.13, "DD-PBE0": 5.05, "r²SCAN": 5.13, "PBEsol": 4.67, "PBEsol on the mesh": 3.67}, "principal_values_in_HSE06_MHz": [47.1, 31.9, 31.5], "axis_of_b_in_HSE06": "-0.60 0.78 -0.18"}, {"nucleus": "²⁹Si", "count": 1, "place_Å": "-0.67 -1.25 0.78", "from_the_nearest_atom_with_the_most_spin_Å": 2.92, "neighbours": "1 O at 1.67 Å, 2 C at 1.87 to 1.88 Å and 1 Si at 2.35 Å", "spin_on_each_atom": {"HSE06": 0.054, "DD-PBE0": 0.053, "r²SCAN": 0.054, "PBEsol": 0.048, "PBEsol on the mesh": 0.045}, "spin_in_its_sphere_in_HSE06": {"s": 0.004, "p": 0.014, "d": 0.004}, "isotropic_a_MHz": {"HSE06": -33.8, "DD-PBE0": -31.2, "r²SCAN": -34.1, "PBEsol": -26.4, "PBEsol on the mesh": -28.1}, "axial_b_MHz": {"HSE06": -5.25, "DD-PBE0": -5.09, "r²SCAN": -5.06, "PBEsol": -4.68, "PBEsol on the mesh": -3.39}, "principal_values_in_HSE06_MHz": [-44.3, -29.1, -28.0], "axis_of_b_in_HSE06": "0.94 0.05 0.34"}, {"nucleus": "¹³C", "count": 1, "place_Å": "-3.22 -2.87 -0.08", "from_the_nearest_atom_with_the_most_spin_Å": 4.68, "neighbours": "4 Si at 1.86 to 1.94 Å", "spin_on_each_atom": {"HSE06": 0.025, "DD-PBE0": 0.025, "r²SCAN": 0.025, "PBEsol": 0.025, "PBEsol on the mesh": 0.022}, "spin_in_its_sphere_in_HSE06": {"s": 0.005, "p": 0.011}, "isotropic_a_MHz": {"HSE06": 31.4, "DD-PBE0": 30.9, "r²SCAN": 32.2, "PBEsol": 29.9, "PBEsol on the mesh": 28.2}, "core's_part_of_a_in_HSE06_MHz": -1.57, "axial_b_MHz": {"HSE06": 2.16, "DD-PBE0": 2.16, "r²SCAN": 2.1, "PBEsol": 2.15, "PBEsol on the mesh": 1.8}, "principal_values_in_HSE06_MHz": [35.7, 29.4, 29.1], "axis_of_b_in_HSE06": "0.21 0.88 0.43"}, {"nucleus": "²⁹Si", "count": 1, "place_Å": "-3.01 -1.06 0.59", "from_the_nearest_atom_with_the_most_spin_Å": 2.9, "neighbours": "3 C at 1.94 to 1.98 Å and 1 Si at 2.35 Å", "spin_on_each_atom": {"HSE06": 0.127, "DD-PBE0": 0.124, "r²SCAN": 0.121, "PBEsol": 0.112, "PBEsol on the mesh": 0.111}, "spin_in_its_sphere_in_HSE06": {"s": 0.001, "p": 0.013, "d": 0.02}, "isotropic_a_MHz": {"HSE06": -6.55, "DD-PBE0": -10.3, "r²SCAN": -6.31, "PBEsol": -23.2, "PBEsol on the mesh": -24.6}, "axial_b_MHz": {"HSE06": -7.87, "DD-PBE0": -7.5, "r²SCAN": -8.6, "PBEsol": -6.18, "PBEsol on the mesh": -6.55}, "principal_values_in_HSE06_MHz": [-22.3, 1.94, 0.69], "axis_of_b_in_HSE06": "0.20 0.96 0.20"}], "agreement_between_methods": {"about": "Each is against HSE06. The overlap is 1 − Σ|s − s′|/Σ(|s| + |s′|) over all atoms, and is 1 where their spins are the same. The counts and the mean are over the shells above that have a principal value of 5 MHz or more in HSE06, and the mean is of the changes' sizes, in the principal value whose axis lies nearest to that of HSE06's largest.", "DD-PBE0": {"overlap_of_the_atoms'_spins": 0.98, "shells_with_the_same_sign_of_a": "8 of 8", "same_strongest_shell": true, "mean_change_in_the_largest_principal_value_percent": 7}, "r²SCAN": {"overlap_of_the_atoms'_spins": 0.98, "shells_with_the_same_sign_of_a": "8 of 8", "same_strongest_shell": true, "mean_change_in_the_largest_principal_value_percent": 5}, "PBEsol": {"overlap_of_the_atoms'_spins": 0.9, "shells_with_the_same_sign_of_a": "8 of 8", "same_strongest_shell": true, "mean_change_in_the_largest_principal_value_percent": 26}}, "host_crystal": {"space_group": "P6_3mc", "primitive_cell_Å": ["3.0779 0.0000 0.0000", "-1.5390 2.6655 0.0000", "0.0000 0.0000 10.0772"], "supercell_matrix": [[0, 4, 0], [2, -1, -1], [-5, -2, 0]], "nearest_image_Å": 12.3}, "run_times": ["a rough start in PBEsol or PBEsol+U, an HSE06 relaxation, and the couplings in HSE06 and then in the three other methods, and in PBEsol on a mesh, in VASP (160 atoms): 2,810 s on 16 vCPUs (AMD EPYC)."]}